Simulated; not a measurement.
{"formula": "LiBeN2H5F4", "space_group": "Pna2_1", "property": "elastic stiffness", "method": {"name": "r²SCAN, from the stresses under strains of about 1% with the atoms relaxed, at 0 K", "program": "dft", "known_error": "In our tests of r²SCAN on semiconductors and insulators without moments, the bulk modulus was typically 6% from the measured one (167 crystals), and the shear modulus 4%, mostly too high (57)."}, "notes": ["The constants are the independent ones, in Voigt's notation, with x along a and y in the plane of a and b.", "The first three moduli are a polycrystal's, as Hill's means of Reuss's and Voigt's bounds, and they give the sound speeds and the Debye temperature. The hydrostatic bulk modulus is a single crystal's, in the limit of zero pressure. The minimum conductivity is Cahill's estimate of what vibrations alone would carry in the same solid fully disordered, at high temperature, and isn't the crystal's.", "An elastically stable crystal can still have unstable vibrations.", "The remaining notes are on the crystal's structure and ground state.", "The gap in r²SCAN is typically 20 to 30% too narrow, by our tests."], "values": {"bulk_modulus_GPa": 37.2, "shear_modulus_GPa": 17.1, "young_modulus_GPa": 44.5, "poisson_ratio": 0.3, "elastically_stable": true, "elastic_constants_GPa": {"C11": 67.4, "C12": 23.2, "C13": 28.1, "C22": 45.8, "C23": 29.7, "C33": 66.9, "C44": 20.8, "C55": 13.6, "C66": 20.5}, "density_g_per_cm3": 1.91, "hydrostatic_bulk_modulus_GPa": 36.4, "bulk_modulus_bounds_GPa": [36.4, 38.0], "shear_modulus_bounds_GPa": [16.6, 17.6], "universal_anisotropy_index": 0.33, "bulk_over_shear_modulus": 2.18, "young_moduli_along_x_y_z_GPa": [52.1, 30.5, 44.6], "linear_compressibilities_along_x_y_z_per_TPa": [7.63, 14.5, 5.29], "longitudinal_sound_speed_km_per_s": 5.61, "transverse_sound_speed_km_per_s": 2.99, "mean_sound_speed_km_per_s": 3.35, "debye_temperature_K": 491, "minimum_lattice_thermal_conductivity_W_per_m_K": 1.6}, "measured": ["Measured: density 1.87 g/cm³."], "structure": {"cell": {"a": 9.789, "b": 8.807, "c": 5.046}, "sites": [["Li", "4a", 0.1817, 0.0635, 0], ["Be", "4a", 0.158, 0.8712, 0.4995], ["N", "4a", 0.0222, 0.5868, 0.9861], ["N", "4a", 0.0562, 0.275, 0.4916], ["H", "4a", 0.0099, 0.5397, 0.8009], ["H", "4a", 0.0265, 0.1986, 0.349], ["H", "4a", 0.0463, 0.2265, 0.6766], ["H", "4a", 0.122, 0.6174, 0.0039], ["H", "4a", 0.1575, 0.3009, 0.4593], ["F", "4a", -0.0025, 0.8587, 0.4821], ["F", "4a", 0.195, 0.8868, 0.8003], ["F", "4a", 0.2029, 0.015, 0.3496], ["F", "4a", 0.2215, 0.7274, 0.3803]], "relaxed_in": "r²SCAN", "starting_structure": "a measured one from the Crystallography Open Database"}, "ground_state": {"method": "r²SCAN", "program": "dft", "energy_above_hull_meV_per_atom": 107, "magnetic_order": "none"}, "run_times": {"this_property": ["r²SCAN relaxation in a fixed cell for the elastic constants, 7 runs (52 atoms, 54 k-points): from 17 s (1 step) to 45 s (7 steps) on 16 vCPUs (AMD EPYC), summing to 4.2 min."]}}